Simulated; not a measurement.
{"formula": "Ca2FeAgN", "space_group": "P4/mmm", "property": "Bader charges", "method": {"name": "r²SCAN, with Bader's analysis of the density", "program": "our DFT code", "known_error": "In our tests on over 100 crystals, our DFT code's and VASP's mean charges of an element differed by 0.01 e in the median, and by about 0.3 e at most, in perchlorates, where our DFT code's match a calculation with all the electrons."}, "notes": ["A Bader charge is not an oxidation state: in a salt it's usually smaller, and in an alloy it also counts how the atoms share the space.", "Our own script averages the atoms' charges, and gives any maximum of the density on a bond between two like atoms of a non-metal or metalloid to those atoms.", "Electrons between the atoms, as in an electride, count as an atom's unless the density has a maximum there.", "The remaining notes are on the crystal's structure and ground state.", "r²SCAN can give a metal moments that are too large, or that the real one lacks, and can choose the wrong order.", "r²SCAN puts the magnetic metals Cr, Fe and Co too low in energy beside many of their compounds, so this crystal's energy above the hull may be too high."], "structure": {"cell": {"a": 5.063, "c": 3.662}, "sites": [["Ca", "2e", 0, 0.5, 0.5], ["Fe", "1a", 0, 0, 0], ["Ag", "1c", 0.5, 0.5, 0], ["N", "1b", 0, 0, 0.5]], "relaxed_in": "r²SCAN", "starting_structure": "a calculated one from the Alexandria database"}, "values": {"mean_charges_e": {"Ca": 1.36, "Fe": 0.23, "Ag": -1.25, "N": -1.7}, "mean_basin_volumes_Å3": {"Ca": 13.7, "Fe": 18.9, "Ag": 32.8, "N": 14.9}}, "ground_state": {"method": "r²SCAN", "program": "our DFT code", "energy_above_hull_meV_per_atom": 64, "magnetic_order": "antiferromagnetic"}, "run_times": {"this_property": ["Our DFT code, r²SCAN single point with Bader charges (10 atoms, 8×8×8 k-mesh, spin-polarised): 18 s on 16 vCPUs (AMD EPYC)."]}}